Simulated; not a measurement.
{"formula": "CuAu5", "space_group": "P-62m", "property": "orbital make-up of the electronic states", "method": {"name": "r²SCAN, with Löwdin's projections of the states", "program": "our DFT code", "known_error": "In our tests on 61 crystals, our DFT code and VASP agreed within 0.05 eV on a centre and 1 point on a share nine times in ten, but another choice of orbitals often changes a share by 10 to 60% of itself, and typically moves a centre by 0.1 eV, or by 0.3 for an early metal's d and 0.7 for a metal's p."}, "notes": ["Our DFT code projects the states on free atoms' orbitals, made orthogonal by Löwdin's method, and our own script averages over energy, so counts and shares are approximate.", "A shell's centre is the mean energy of the middle 80% of its filled states, over all its element's atoms, and its marks are the means around their 10% and 90% points. Its count includes its share of the bonds, so a formally empty shell has one too.", "Energies are from the Fermi level, and states are counted down to −12 eV. A shell may have gaps between its marks, so its centre is a mean and needn't be a level. Weight in a distant band can pull a mark far out, and the centre too.", "Densities of states are of both spins, and are converged to about 5%, except beside narrow peaks and in dips. Those at the Fermi level are averaged over about 0.1 eV, so beside a steep edge they take in its tail.", "These states are calculated without spin–orbit coupling, which would split Au 5d."], "caution": "Some of these results are doubtful; see the notes after them.", "values": {"filled_shells": {"Cu 3d": {"electrons_per_atom": 9.8, "centre_eV": -2.26, "lower_mark_eV": -3.8, "upper_mark_eV": -1.7}, "Au 5d": {"electrons_per_atom": 9.8, "centre_eV": -4.39, "lower_mark_eV": -6.4, "upper_mark_eV": -2.2}}, "states_at_the_fermi_level_per_eV_per_atom": 0.29, "mean_states_per_eV_per_atom_in_ranges_from_the_fermi_level": {"−1.5 to 0 eV": 0.29, "−0.3 to 0 eV": 0.28, "0 to 0.3 eV": 0.29, "0 to 1.5 eV": 0.26}, "shares_at_the_fermi_level_percent": {"Au 5d": 25, "Cu 3d": 6, "the rest": 69}, "states_at_the_fermi_level_per_eV_per_atom_of_its_element": {"Cu 3d": 0.11, "Au 5d": 0.085}}, "structure": {"cell": {"a": 4.95, "c": 4.721}, "sites": [["Cu", "1a", 0, 0, 0], ["Au", "2c", "1/3", "2/3", 0], ["Au", "3g", 0.3259, 0, 0.5]], "relaxed_in": "r²SCAN", "starting_structure": "a calculated one from the Alexandria database"}, "ground_state": {"method": "r²SCAN", "program": "our DFT code", "energy_above_hull_meV_per_atom": 31, "magnetic_order": "none"}, "notes_on_the_results": {"notes": ["Within 1.5 eV of the Fermi level the density of states, per eV and atom and averaged over about 0.1 eV, is highest (0.33) at the lower end of that range. Within 1.5 eV of the Fermi level it is lowest (0.25) at +0.85 eV.", "The rest of the states lies in shells that aren't named, such as most elements' outer s, or in no orbital, as between the atoms. At the Fermi level it is so large that the named shells are a poor description. Most metals' empty p shells aren't projected on, so their neighbours' counts and shares take in part of that weight.", "The remaining notes are on the crystal's structure and ground state.", "Another structure of this formula, one from Alexandria in space group P4/mmm, lies 30 meV per atom below the crystal."]}, "run_times": {"this_property": ["Our DFT code, r²SCAN single point with density of states (6 atoms, 8×8×8 k-mesh, 3,150-point k-mesh for the density of states): 85 s on 4 vCPUs (Intel Xeon)."]}}